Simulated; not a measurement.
{"formula": "In3Ga4Ge2", "space_group": "P-62m", "property": "orbital make-up of the electronic states", "method": {"name": "r²SCAN, with Löwdin's projections of the states", "program": "our DFT code", "known_error": "In our tests on 61 crystals, our DFT code and VASP agreed within 0.05 eV on a centre and 1 point on a share nine times in ten, but another choice of orbitals often changes a share by 10 to 60% of itself, and typically moves a centre by 0.1 eV, or by 0.3 for an early metal's d and 0.7 for a metal's p."}, "notes": ["Our DFT code projects the states on free atoms' orbitals, made orthogonal by Löwdin's method, and our own script averages over energy, so counts and shares are approximate.", "A shell's centre is the mean energy of the middle 80% of its filled states, over all its element's atoms, and its marks are the means around their 10% and 90% points. Its count includes its share of the bonds, so a formally empty shell has one too.", "Energies are from the Fermi level, and states are counted down to −17 eV. A shell may have gaps between its marks, so its centre is a mean and needn't be a level. Weight in a distant band can pull a mark far out, and the centre too.", "Densities of states are of both spins, and are converged to about 5%, except beside narrow peaks and in dips. Those at the Fermi level are averaged over about 0.1 eV, so beside a steep edge they take in its tail.", "The rest of the states lies in shells that aren't named, such as most elements' outer s, or in no orbital, as between the atoms.", "These states are calculated without spin–orbit coupling, which would split In 5p."], "values": {"filled_shells": {"In 5s": {"electrons_per_atom": 1.3, "centre_eV": -4.26, "lower_mark_eV": -8.6, "upper_mark_eV": -0.9}, "In 5p": {"electrons_per_atom": 1.5, "centre_eV": -4.52, "lower_mark_eV": -10.1, "upper_mark_eV": -0.7}, "Ga 4s": {"electrons_per_atom": 1.2, "centre_eV": -5.42, "lower_mark_eV": -9.9, "upper_mark_eV": -1.2}, "Ga 4p": {"electrons_per_atom": 1.8, "centre_eV": -4.2, "lower_mark_eV": -9.3, "upper_mark_eV": -0.8}, "Ge 4s": {"electrons_per_atom": 1.5, "centre_eV": -7.97, "lower_mark_eV": -10.9, "upper_mark_eV": -2.6}, "Ge 4p": {"electrons_per_atom": 2.7, "centre_eV": -3.43, "lower_mark_eV": -7.3, "upper_mark_eV": -0.7}}, "states_at_the_fermi_level_per_eV_per_atom": 0.32, "mean_states_per_eV_per_atom_in_ranges_from_the_fermi_level": {"−1.5 to 0 eV": 0.38, "−0.3 to 0 eV": 0.37, "0 to 0.3 eV": 0.32, "0 to 1.5 eV": 0.4}, "shares_at_the_fermi_level_percent": {"Ga 4p": 28, "Ge 4p": 21, "In 5p": 17, "Ga 4s": 14, "In 5s": 14, "Ge 4s": 4, "the rest": 3}, "states_at_the_fermi_level_per_eV_per_atom_of_its_element": {"In 5s": 0.13, "In 5p": 0.16, "Ga 4s": 0.098, "Ga 4p": 0.2, "Ge 4s": 0.054, "Ge 4p": 0.3}}, "structure": {"cell": {"a": 7.175, "c": 4.29}, "sites": [["In", "3f", 0.4086, 0, 0], ["Ga", "1a", 0, 0, 0], ["Ga", "3g", 0.7451, 0, 0.5], ["Ge", "2d", "1/3", "2/3", 0.5]], "relaxed_in": "r²SCAN", "starting_structure": "a calculated one from the Alexandria database"}, "ground_state": {"method": "r²SCAN", "program": "our DFT code", "energy_above_hull_meV_per_atom": 128, "magnetic_order": "none"}, "notes_on_the_results": {"notes": ["Within 1.5 eV of the Fermi level the density of states, per eV and atom and averaged over about 0.1 eV, is highest (0.46) at +0.90 eV. Within 1.5 eV of the Fermi level it is lowest (0.31) at +0.15 eV."]}, "run_times": {"this_property": ["Our DFT code, r²SCAN single point with density of states (9 atoms, 288 k-points, 1,815-point k-mesh for the density of states): 39 s on 16 vCPUs (Intel Xeon)."]}}